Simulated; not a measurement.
{"formula": "SrCo(PO4)2", "space_group": "C2/m", "property": "band gap", "method": {"name": "HSE06, without phonons or spin–orbit coupling", "program": "dft", "known_error": "In our tests on 44 magnetic insulators of 3d metals, HSE06 missed the measured gap, mostly an edge of absorption, by 0.7 eV on average, and was usually too wide."}, "notes": ["Whether the gap is direct is judged in the zone of the magnetic cell, which is twice as large as the crystal's primitive cell and folds its bands.", "The remaining notes are on the crystal's structure and ground state.", "r²SCAN+U can choose the wrong magnetic order, or give one to a crystal that really has none."], "structure": {"cell": {"a": 7.699, "b": 5.089, "c": 7.319, "beta": 94.97}, "sites": [["Sr", "2a", 0, 0, 0], ["Co", "2c", 0, 0, 0.5], ["P", "4i", 0.3721, 0, 0.7037], ["O", "4i", 0.2349, 0, 0.5371], ["O", "4i", 0.3105, 0, 0.894], ["O", "8j", 0.0133, 0.2505, 0.3114]], "relaxed_in": "r²SCAN+U (U = 2.3 eV on Co)", "starting_structure": "a calculated one from the Alexandria database"}, "values": {"band_gap_eV": 2.05, "gap_type": "indirect", "least_direct_gap_eV": 2.26, "sizes_of_the_largest_moments_within_atomic_spheres_μB": {"Co": 0.85}}, "ground_state": {"method": "r²SCAN+U", "program": "dft", "energy_above_hull_meV_per_atom": 88, "band_gap_eV": 0.78, "magnetic_order": "antiferromagnetic"}, "run_times": {"this_property": ["HSE06 single point with band energies (24 atoms, 36 k-points, bands at 6 k-points, spin-polarised): 82 s on 16 vCPUs (AMD EPYC)."]}}